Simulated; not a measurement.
{"formula": "Ni2B", "space_group": "I4/mcm", "property": "relaxed structure and ground state", "method": {"name": "r²SCAN+D4", "program": "dft", "in_general": "The crystal is relaxed with density functional theory in a plane-wave PAW code, using r²SCAN+D4, with spin. That is r²SCAN, a meta-GGA functional, with the D4 correction for dispersion forces. DFT starts from a learned potential's guess (PET-MAD or PET-OMat) where that lies near the starting structure, and from the starting structure too where the guess goes far. A few collinear magnetic orders are tried wherever a moment survives, and the relaxation keeps the starting symmetry unless such an order lowers it. All this is at 0 K, for perfectly ordered crystals, without zero-point energy, spin–orbit coupling or a Hubbard U. D4 adds an attraction between pairs of atoms, whose strength goes by their elements, their numbers of neighbours and their estimated charges, and a term for triples. For many elements the pairs' strength can change abruptly with the number of neighbours, which put steps of up to 40 meV per atom in the energies of their measured crystals as we scaled the cells. Such steps turned up with Be, Na, Mg, K, Ca, Cr, Mn, Fe, Co, Ni, Rb, Sr, Tc, Ru, Pd, In, Sn, Cs, Ba, Eu, Re, Os, Tl and Pb, though seldom with some of them. Smaller ones, of up to about 7 meV per atom, also turned up with some of the other elements, most often Mo and W."}, "notes": ["The dispersion term of r²SCAN+D4 can change abruptly with an atom's number of neighbours. As we scaled measured crystals' cells, this put steps of up to 12 meV per atom in the energies of some with Ni. We didn't check this crystal or its elements' references for such a step. One could make its cell and energy wrong."], "structure": {"cell": {"a": 4.912, "c": 4.199}, "sites": [["Ni", "8h", 0.1688, 0.6688, 0], ["B", "4a", 0, 0, 0.25]], "relaxed_in": "r²SCAN+D4", "starting_structure": "a measured one from the Crystallography Open Database", "before_relaxation": {"space_group": "I4/mcm", "cell": {"a": 4.991, "c": 4.247}, "sites": [["Ni", "8h", 0.1677, 0.6677, 0], ["B", "4a", 0, 0, 0.25]]}}, "values": {"volume_Å3_per_atom": 8.44, "density_g_per_cm3": 8.4, "formation_energy_eV_per_atom": -0.313, "band_gap_eV": 0.0, "magnetic_order": "none"}, "measured": ["Measured at an unlisted temperature: a = 4.991 Å and c = 4.247 Å (Havinga et al., Journal of the Less Common Metals, 1972; COD 1511265). The relaxed volume is 4.2% smaller. In the measured cell, the relaxed fractional coordinates put every atom within 0.01 Å of its measured place."], "notes_on_the_results": {"notes": ["Relaxed Ni₂B: space group I4/mcm, 6 atoms in the primitive cell, 8.44 Å³ per atom, 8.40 g/cm³", "Neighbours: Ni has 4 B at 2.11 Å and 11 Ni at 2.34 to 2.68 Å. B has 2 B at 2.10 Å and 8 Ni at 2.11 Å.", "Formation energy: −0.313 eV per atom, from ferromagnetic fcc Ni (space group Fm-3m) and α-rhombohedral B (space group R-3m).", "Magnetism: no moments. No lower state came from starting with parallel or opposed spins.", "Band gap (r²SCAN+D4): none, so it is a metal. The density of states at the Fermi level, averaged over about 0.1 eV, is 0.57 per eV per atom."]}, "run_times": {"this_calculation": ["r²SCAN+D4 single point, 12 runs: from 5 s (6 atoms, 9×9×9 k-mesh, light settings) to 23 s (12 atoms, 360 k-points, spin-polarised, light settings) on 4 vCPUs (AMD EPYC), summing to 2.3 min.", "r²SCAN+D4 relaxation (6 atoms, 9×9×9 k-mesh, 8 steps): 10 s on 4 vCPUs (AMD EPYC).", "r²SCAN+D4 single point with band energies (6 atoms, 864 k-points, bands at 349 k-points): 12 s on 4 vCPUs (AMD EPYC).", "Together these used 11 vCPU-minutes."]}}